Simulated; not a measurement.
{"formula": "AlH3", "space_group": "R-3c", "property": "relaxed structure and ground state", "method": {"name": "vdW-DF2", "program": "VASP 6.6.1", "in_general": "The crystal is relaxed with density functional theory in VASP, a plane-wave PAW code, using vdW-DF2, a nonlocal van der Waals functional, with spin. DFT starts from a learned potential's guess (PET-MAD or PET-OMat) where that lies near the starting structure, and from the starting structure too where the guess goes far. A few collinear magnetic orders are tried wherever a moment survives, and the relaxation keeps the starting symmetry unless such an order lowers it. All this is at 0 K, for perfectly ordered crystals, without zero-point energy, spin–orbit coupling or a Hubbard U. VASP gives the energies, forces and stresses, and our own optimiser moves the atoms and the cell, with the stress corrected for the finite cutoff."}, "values": {"volume_Å3_per_atom": 9.29, "density_g_per_cm3": 1.34, "formation_energy_eV_per_atom": -0.192, "band_gap_eV": 1.79, "least_direct_gap_eV": 2.06, "magnetic_order": "none"}, "structure": {"cell": {"a": 4.662, "c": 11.85}, "sites": [["Al", "6b", 0, 0, 0], ["H", "18e", 0.4168, 0, 0.25]], "relaxed_in": "vdW-DF2", "starting_structure": "a calculated one from the Materials Project", "before_relaxation": {"space_group": "R-3c", "cell": {"a": 4.407, "c": 11.711}, "sites": [["Al", "6b", 0, 0, 0], ["H", "18e", 0.3674, 0, 0.25]]}}, "notes_on_the_results": {"notes": ["Relaxed AlH₃: space group R-3c, 8 atoms in the primitive cell, 9.29 Å³ per atom, 1.34 g/cm³", "Neighbours: Al has 6 H at 1.71 Å [AlH₆ octahedron]. H has 2 Al at 1.71 Å (154° apart). The shortest Al–Al distance is 3.34 Å.", "Formation energy: −0.192 eV per atom, from fcc Al (space group Fm-3m) and H₂ molecules.", "Magnetism: no moments survive from a start with parallel spins.", "Band gap (vdW-DF2): 1.79 eV, indirect, from the zone-boundary point k = (0, 0.5, 1) to Γ. The least direct gap is 2.06 eV, at Γ. Here k is in the reciprocal axes of the conventional cell."]}, "run_times": {"this_calculation": ["VASP, vdW-DF2 single point, 2 runs (8 atoms): 10 s (320 k-points) and 16 s (4×4×4 k-mesh, spin-polarised, light settings) on 16 vCPUs.", "The learned potential PET-OMat, finite-difference Hessian to precondition DFT's relaxation (8 atoms): 11 s on 4 vCPUs (AMD EPYC).", "VASP, vdW-DF2 relaxation (8 atoms, 4×4×4 k-mesh, 5 steps): 44 s on 16 vCPUs (Intel Xeon).", "VASP, vdW-DF2 single point with band energies (8 atoms, 5×5×5 k-mesh, bands at 120 k-points): 17 s on 16 vCPUs (AMD EPYC).", "Together these used 24 vCPU-minutes."]}}